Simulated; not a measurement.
{"formula": "RbC8", "space_group": "Fddd", "property": "sound speeds, the Debye temperature, and rough estimates of the thermal conductivity", "method": {"name": "Christoffel's equation for sound, starting from the crystal as relaxed in PBE", "program": "dft", "run_in": "PBE", "by_quantity": ["Debye temperature, longitudinal speed of sound, transverse speed of sound: PBE, from the elastic constants"], "in_general": "The elastic constants, from strained cells in the ground state's own method, give the speeds and the Debye temperature. Cahill's model gives the conductivity of a glass, and Slack's formula a rough one for the crystal, with no scattering calculated and the anharmonicity guessed from Poisson's ratio. In our test on 51 measured crystals, with r²SCAN's elastic constants, Slack's was typically off by a factor of 2.6, either way. The ground state's own program gives the stresses. Our own scripts fit the elastic constants to them, and apply the published formulas."}, "structure": {"origin_choice": 2, "cell": {"a": 4.97, "b": 8.608, "c": 23.129}, "sites": [["Rb", "8a", 0.125, 0.125, 0.125], ["C", "32h", 0.125, 0.2916, 0], ["C", "32h", 0.125, 0.2917, 0.501]], "relaxed_in": "PBE", "starting_structure": "a calculated one from the Alexandria database"}, "values": {"longitudinal_sound_speed_of_a_polycrystal_in_km/s": 8.59, "shear_sound_speed_of_a_polycrystal_in_km/s": 5.2, "Debye_mean_of_the_sound_speeds_in_km/s": 2.4, "highest_sound_speed_in_any_direction_in_km/s": 15.47, "lowest_sound_speed_in_any_direction_in_km/s": 1.16, "acoustic_impedance_of_a_polycrystal_in_MRayl": 20.9, "Debye_temperature_from_the_elastic_constants_in_K": 299, "least_lattice_thermal_conductivity_at_300_K_by_Cahill's_model_in_W/(m_K)": 1.37, "lattice_thermal_conductivity_at_300_K_by_Slack's_formula_in_W/(m_K)": null}, "notes_on_the_results": {"notes": ["Sound, from the elastic constants by the DFT code's PBE: in a polycrystal 8.59 km/s lengthwise and 5.20 in shear, from a bulk modulus of 92.0 GPa, a shear modulus of 66.0 GPa and a density of 2.44 g/cm³. Its acoustic impedance is 20.9 MRayl.", "The three waves' speeds in km/s are 15.47, 10.13 and 1.16 along a; 15.46, 10.13 and 1.24 along b; 3.45, 1.24 and 1.16 along c. Over all directions they range from 1.16 to 15.47.", "Debye temperature: 299 K, from a mean speed of 2.40 km/s, which is over the single crystal's directions and weights the slowest waves most.", "Cahill's model gives 1.37 W/(m K) at 300 K for the conductivity that its lattice would have as a glass, which is roughly the least that it could have.", "In PBE it is a metal, whose electrons carry and scatter heat, so Slack's estimate is left out."]}, "run_times": {"this_calculation": ["PBE relaxation in a fixed cell for the elastic constants, 6 runs (18 atoms, 14×14×14 k-mesh): from 81 s (5 steps) to 5.0 min (7 steps) on 16 vCPUs, summing to 15 min."]}}